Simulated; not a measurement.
{"formula": "Ga2CrMoO6", "space_group": "C2/c", "property": "lattice thermal conductivity", "of": {"temperature_K": 600}, "method": {"name": "the phonons' Boltzmann equation with three-phonon, four-phonon and isotope scattering but none by spins, and wave-like tunnelling between branches, on forces from r²SCAN+U", "program": "The DFT code, phono3py 4.13 and FourPhonon 1.3, with our own scripts for the force constants", "known_error": "In our test of r²SCAN near 300 K on 44 crystals that are bonded in three dimensions, it lay typically 13% above single crystals' measured values and 50% above polycrystals', and one in ten was off by a factor of 2. None of those was a metal or a magnet, or held hydrogen."}, "notes": ["Cr and Mo are ordered here on sites with like surroundings, over which a real sample may mix them at random. The conductivity is the ordered model's. Scattering by disorder is left out, so the disordered alloy's may be several times lower, above all where it mixes unlike masses.", "The conductivity is a mean over directions, for the perfect lattice as it is at 0 K, whether or not that survives to this temperature.", "The force constants were fitted to the forces in 36 randomly displaced supercells, with Born charges found by perturbation theory with PBEsol+U, on the crystal as relaxed in that, with a U of 2.8 eV on Cr and 4.38 eV on Mo.", "The strongest bonds set the cubic forces' share, which says little of a loosely held atom.", "The carriers' medians are weighted by the heat that each mode carries, and that of the free path needn't be the product of the other two. These medians follow whichever modes still carry the heat, so more scattering can raise them.", "Branches are counted from the lowest at each wavevector.", "The phonons' mesh has 350 wavevectors, and a listed mode's share of the heat is that of all its equivalent wavevectors together. The modes nearest Γ also stand for the longer waves that the mesh misses, so their shares, and those of the lowest frequencies, depend on the mesh.", "Tunnelling between branches is in the conductivity, and is left out of the shares of the heat and of the medians.", "The heat capacity and the diffusivity too are the vibrations' alone.", "Wavevectors q are in the reciprocal axes of the conventional cell.", "The remaining notes are on the crystal's structure and ground state.", "The gap in r²SCAN+U may be too narrow, but a U on Mo or W can also open a gap in a crystal that is really a metal.", "r²SCAN+U can choose the wrong magnetic order, or give one to a crystal that really has none."], "structure": {"cell": {"a": 9.673, "b": 8.916, "c": 5.314, "beta": 100.68}, "sites": [["Ga", "8f", 0.1916, 0.0929, 0.3077], ["Cr", "4e", 0, 0.4093, 0.25], ["Mo", "4e", 0, 0.7653, 0.25], ["O", "8f", 0.1107, 0.4183, 0.6134], ["O", "8f", 0.1153, 0.2564, 0.1286], ["O", "8f", 0.1338, 0.0755, 0.6168]], "relaxed_in": "r²SCAN+U (U = 1 eV on Cr and 2.7 eV on Mo)", "starting_structure": "a calculated one from the Alexandria database"}, "values": {"conductivity_W_per_m_K": 11, "conductivity_by_axis_W_per_m_K": {"a": 8.8, "b": 11, "c": 14}, "isotopically_pure_conductivity_W_per_m_K": 12, "conductivity_in_100_nm_grains_W_per_m_K": 6.6, "conductivity_by_axis_within_one_100_nm_grain_W_per_m_K": {"a": 5.0, "b": 6.2, "c": 8.7}, "frequency_below_which_heat_is_carried_in_100_nm_grains_cm-1": {"50%": 90, "90%": 230}, "percent_of_heat_by_the_lowest_three_branches_in_100_nm_grains": 67, "lattice_thermal_diffusivity_mm2_per_s": 3.4, "isochoric_heat_capacity_MJ_per_m3_K": 3.36, "heat_carriers": {"median_free_path_nm": 71, "median_speed_km_per_s": 3.4, "median_lifetime_ps": 17, "percent_of_heat_capacity_that_carries_half_the_heat": 0.64}, "frequency_below_which_heat_is_carried_cm-1": {"50%": 69, "90%": 167}, "percent_of_heat_by_frequency_cm-1": {"0 to 25": 4, "25 to 50": 27, "50 to 75": 26, "75 to 100": 18, "100 to 125": 9, "125 to 150": 4, "150 to 175": 3, "175 to 200": 2, "200 to 225": 1, "225 to 250": 1, "over 250": 5}, "percent_of_heat_by_branch": {"1": 28, "2": 33, "3": 20, "4": 3, "5": 2, "6": 2, "7 to 60": 13}, "modes_that_carry_the_most_heat": [{"branch": 3, "at": "q = (0, 1/5, 0)", "equivalent_wavevectors": 2, "frequency_cm-1": 51, "speed_km_per_s": 6.7, "lifetime_ps": 34, "percent_of_heat": 2.5}, {"branch": 2, "at": "q = (0, 1/5, 1/7)", "equivalent_wavevectors": 4, "frequency_cm-1": 43, "speed_km_per_s": 3.7, "lifetime_ps": 59, "percent_of_heat": 2.5}, {"branch": 2, "at": "q = (0, 1/5, 0)", "equivalent_wavevectors": 2, "frequency_cm-1": 29, "speed_km_per_s": 3.8, "lifetime_ps": 100, "percent_of_heat": 2.4}, {"branch": 3, "at": "q = (1/5, 0, 0)", "equivalent_wavevectors": 2, "frequency_cm-1": 46, "speed_km_per_s": 6.4, "lifetime_ps": 39, "percent_of_heat": 2.4}, {"branch": 2, "at": "q = (1/5, 0, 0)", "equivalent_wavevectors": 2, "frequency_cm-1": 24, "speed_km_per_s": 3.3, "lifetime_ps": 140, "percent_of_heat": 2.3}, {"branch": 2, "at": "q = (0, 0, 1/7)", "equivalent_wavevectors": 2, "frequency_cm-1": 35, "speed_km_per_s": 3.8, "lifetime_ps": 78, "percent_of_heat": 2.3}, {"branch": 3, "at": "q = (0, 0, 1/7)", "equivalent_wavevectors": 2, "frequency_cm-1": 65, "speed_km_per_s": 7.0, "lifetime_ps": 21, "percent_of_heat": 2.1}, {"branch": 3, "at": "q = (1/5, 1/5, 0)", "equivalent_wavevectors": 4, "frequency_cm-1": 70, "speed_km_per_s": 6.3, "lifetime_ps": 19, "percent_of_heat": 2.1}], "heat_capacity_weighted_anharmonic_linewidth_percent_of_frequency": 1.4, "cubic_forces_at_classical_thermal_displacements_percent_of_harmonic": 21, "four_phonon_percent_of_heat_carrying_phonons_scattering": 7, "tunnelling_percent_of_conductivity": 4}, "ground_state": {"method": "r²SCAN+U", "program": "dft", "energy_above_hull_meV_per_atom": 7, "magnetic_order": "antiferromagnetic"}, "notes_on_the_results": {"notes": ["The forces are those of the antiferromagnetic state that was calculated, at 0 K. Its spins then have less symmetry than the crystal, so the fit averages the force constants over their domains, and misses the harmonic forces by 0.3%. Heat that the spins carry is left out, and so is their scattering of phonons. That scattering would lower the lattice's part, above all where the spins are disordered. In our test at 300 K, MnF₂, MnO and MnTe, and NiO and Fe₂O₃ with a U, came out at 0.7 to 1.4 times their measured conductivities, but Cr₂O₃ at 3.4 times.", "The conductivity would be 7% higher without four-phonon scattering, and unchanged in the relaxation-time approximation.", "Our own correction for the longest sound waves, which phono3py's mesh samples poorly, gives 15% of the conductivity.", "The grains' walls are taken to scatter every phonon. The conductivity in grains includes 0.43 W/(m K) of tunnelling, which was calculated again with the walls' scattering added to the modes' widths. The values by axis within one grain include tunnelling.", "Tunnelling isn't calculated again for the mean values without four-phonon scattering and with one isotope of each element, but is held at 0.43 W/(m K).", "By the fitted force constants, the lowest optical mode at Γ is 99 cm⁻¹, with 51% of its kinetic energy on Ga, 31% on Mo and 15% on O; and the lowest mode of the waves that double the cell, at q = (1/2, 1/2, 0), is 68 cm⁻¹, with 40% of its kinetic energy on Ga, 25% on Mo, 20% on O and 15% on Cr. A mode can be low because its atoms are heavy, so these shares needn't show which atom is held most loosely.", "A separate calculation of its harmonic spectrum, by frozen waves, found no imaginary mode at its own wavevectors."]}, "run_times": {"this_property": ["Drawing of randomly displaced supercells: 2 s on 4 vCPUs (AMD EPYC).", "r²SCAN+U single point, 40 runs (spin-polarised): from 23 s (120 atoms, 2 k-points) to 3.5 min (200 atoms, 6 k-points) on 16 vCPUs, summing to 40 min.", "PBEsol+U single point, 2 runs (40 atoms, spin-polarised): 19 s (24 k-points) and 44 s (96 k-points) on 16 vCPUs (AMD EPYC).", "PBEsol+U relaxation (40 atoms, 24 k-points, spin-polarised, 5 steps): 24 s on 16 vCPUs (AMD EPYC).", "PBEsol+U single point with band energies, 2 runs (40 atoms, 96 k-points, spin-polarised): 54 s (bands at 42 k-points) and 85 s (bands at 69 k-points) on 16 vCPUs (AMD EPYC).", "PBEsol+U DFPT permittivity and Born charges with their ground state (40 atoms, 36 k-points, further k-points of its own for the field's response, spin-polarised): 1.9 min on 16 vCPUs (AMD EPYC).", "phono3py and FourPhonon, phonon Boltzmann transport with three-phonon scattering and randomly sampled four-phonon processes, after a fit of force constants to given forces (20 atoms, 350 three-phonon q-points): 5.9 min on 16 vCPUs (AMD EPYC).", "Together these used 14 vCPU-hours."]}}